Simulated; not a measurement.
{"formula": "Mg6ZnVO8", "space_group": "P4/mmm", "property": "magnetocrystalline anisotropy and orbital moments", "method": {"name": "r²SCAN with spin–orbit coupling, in the projected form, by second variation", "program": "dft", "known_error": "On insulators with first-row d³ or high-spin d⁵ ions in our tests, it missed the measured anisotropy by up to 0.35 meV per magnetic atom. On eight of those in the DFT code, second variation missed by up to 0.13 meV, which was half of that crystal's measured value, and gave the wrong sign for one with a tiny anisotropy. r²SCAN has no unique form for spins that can tilt. On 60 random magnets with small cells, in the DFT code but with older PAW data and coarser k-meshes, the spin–orbit part in its multicollinear form, which we trust less, differed from the projected form's by a median of 21%, and had the other sign for 6. In the projected form, second variation came within 10% of self-consistent runs for 56 of the 58 of those that had both."}, "notes": ["In the calculated order, spins are opposed in all of the V–V pairs at 4.24 Å and in none at 5.99 Å. The real crystal's pattern can be another.", "Spin–orbit coupling is added to the collinear state by second variation. In r²SCAN the spin moments within atomic spheres are V ±2.18 μB. This calculation leaves out the U, so its moments and gap differ from the ground state's. Without spin–orbit coupling, and on a rough k-mesh, the gap is about 1.0 eV.", "The anisotropy is for 0 K, and includes the dipolar energy. We haven't tested the orbital moments against measurements.", "The remaining notes are on the crystal's structure and ground state.", "In our tests on oxides, the gap in r²SCAN with a U missed measured ones by 0.5 eV on average, and was about as often too wide as too narrow.", "r²SCAN+U can choose the wrong magnetic order, or give one to a crystal that really has none."], "caution": "Some of these results are doubtful; see the notes after them.", "values": {"anisotropy_constant_MJ_per_m3": 0.01, "anisotropy_energy_meV_per_magnetic_atom": 0.0095, "easy_axis": "c", "direction_is_clear_of_the_known_error": false, "orbital_moments_μB": {"spins along c": {"V": -0.023}, "spins along a": {"V": -0.022}}}, "structure": {"cell": {"a": 4.236, "c": 8.457}, "sites": [["Mg", "1a", 0, 0, 0], ["Mg", "1c", 0.5, 0.5, 0], ["Mg", "4i", 0, 0.5, 0.2493], ["Zn", "1b", 0, 0, 0.5], ["V", "1d", 0.5, 0.5, 0.5], ["O", "2e", 0, 0.5, 0.5], ["O", "2f", 0, 0.5, 0], ["O", "2g", 0, 0, 0.2476], ["O", "2h", 0.5, 0.5, 0.2452]], "relaxed_in": "r²SCAN+U (U = 1 eV on V)", "starting_structure": "a calculated one from the Materials Project"}, "ground_state": {"method": "r²SCAN+U", "program": "dft", "energy_above_hull_meV_per_atom": 54, "magnetic_order": "antiferromagnetic"}, "notes_on_the_results": {"notes": ["The easy axis comes out as c. Spins at right angles to it, along a, cost 0.0095 meV per magnetic atom more, so K = 0.0101 MJ/m³. K is less than semilocal functionals usually miss by in an insulator, so which direction is easier isn't settled.", "In meV per magnetic atom, the energy along a less that along c is made of −0.0026 from spin–orbit coupling in second variation and +0.0121 from the dipolar fields between the atoms (without a sample's shape). Half the change in each element's spin–orbit energy is Mg −0.0001, Zn −0.0016, V −0.0006, O −0.0003. That splits what two elements cause together equally between them, and would add up to the first part if second order were exact.", "Orbital moments are means over a site's atoms, projected on orthogonalised (Löwdin) atomic orbitals, in second variation, and positive where parallel to the atom's spin.", "The dipolar part is summed over the spin density of the run without spin–orbit coupling. It leaves out each atom's field on itself, taking an atom to be all the points that lie nearest to it. With touching spheres as the atoms, it would be +0.0130 meV per magnetic atom, in place of +0.0121.", "In its projected form, r²SCAN sees the spin density only along the direction that is being tested, so a tilt of the spins away from that direction has no exchange field.", "The finest k-mesh has 512 points, with a smearing of 0.05 eV. The directions are compared by their free energies at that smearing. The PAW data and the cutoff, of 594 eV, are the defaults of the DFT code."]}, "run_times": {"this_property": ["r²SCAN single point, 2 runs (32 atoms, spin-polarised): 35 s (32 k-points) and 43 s (64 k-points) on 4 vCPUs (Intel Xeon).", "NumPy and SciPy, dipolar sum over the spin density: 46 s on 4 vCPUs (Intel Xeon).", "r²SCAN single point with force-theorem magnetic anisotropy, continued from the converged state, 2 runs (32 atoms, 64 k-points, spin-polarised): 2.8 min and 7.2 min (512-point k-mesh for the non-self-consistent bands) on 4 vCPUs (Intel Xeon).", "Together these used 48 vCPU-minutes."]}}